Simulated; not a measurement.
{"formula": "Na2Cu2NpTe4", "space_group": "P-1", "property": "altermagnetism and spin splitting", "method": {"name": "r²SCAN+rVV10", "program": "dft", "known_error": "Its classing of a given order agreed with a second analysis for all 137 antiferromagnets in our tests, so it is as sure as the calculated order and structure."}, "notes": ["These values belong to the calculated collinear order, which may well not be the real one, and another order would have others.", "The values leave out spin–orbit coupling.", "The remaining notes are on the crystal's structure and ground state.", "A partly filled 5f shell has several states in r²SCAN, and a calculation can end in one that is up to 0.1 eV per atom above the lowest, with another gap and another ranking of the magnetic orders. An order of the 5f electrons can distort a crystal far more here than it really does: in our tests it strained a cubic one by 3.5%.", "The moments on neptunium are the spins alone, without the orbital moment, which opposes the spin and is usually as large or larger. The real moments on neptunium, and their order, may be quite different, or they may vanish.", "r²SCAN+rVV10 can choose the wrong magnetic order, or give one to a crystal that really has none."], "caution": "The crystal's structure or ground state is in some doubt; see the notes after the results.", "structure": {"cell": {"a": 4.288, "b": 7.871, "c": 8.105, "alpha": 112.48, "beta": 95, "gamma": 101.51}, "sites": [["Na", "2i", 0.1704, 0.2712, 0.5522], ["Cu", "2i", 0.3689, 0.6357, 0.0068], ["Np", "1a", 0, 0, 0], ["Te", "2i", 0.1896, 0.4299, 0.201], ["Te", "2i", 0.4623, 0.0207, 0.7401]], "relaxed_in": "r²SCAN+rVV10", "starting_structure": "a calculated one from the Alexandria database"}, "values": {"is_altermagnet": false, "largest_spin_moment_within_a_sphere_μB": 3.37}, "ground_state": {"method": "r²SCAN+rVV10", "program": "dft", "energy_above_hull_meV_per_atom": 21, "magnetic_order": "antiferromagnetic"}, "notes_on_the_results": {"notes": ["In the calculated order, spins are opposed in all of the Np–Np pairs at 4.29 Å. The real crystal's pattern can be another.", "It isn't an altermagnet, since a translation takes one spin's atoms to the other's, which makes the two spins' bands the same at every k-point. None of the orders that were searched is one.", "The remaining notes are on the crystal's structure and ground state.", "The crystal's relaxation began in space group C2/m with 9 atoms in the primitive cell, and didn't keep that symmetry.", "The ground state's band edges weren't searched for again with spin–orbit coupling, so its gap with that may be too wide.", "In r²SCAN+rVV10, a gap as narrow as this crystal's is often half the real one, or less."]}}